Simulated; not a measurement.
{"formula": "Y3Mn2Ge7", "space_group": "Cmmm", "property": "Bader charges", "method": {"name": "r²SCAN, with Bader's analysis of the density", "program": "our DFT code", "known_error": "In our tests on over 100 crystals, our DFT code's and VASP's mean charges of an element differed by 0.01 e in the median, and by about 0.3 e at most, in perchlorates, where our DFT code's match a calculation with all the electrons."}, "notes": ["Sites are numbered by element in the order of the structure's list, and are given only where an element's atoms differ by 0.05 e or more.", "A Bader charge is not an oxidation state: in a salt it's usually smaller, and in an alloy it also counts how the atoms share the space.", "Our own script averages the atoms' charges, and gives any maximum of the density on a bond between two like atoms of a non-metal or metalloid to those atoms.", "Electrons between the atoms, as in an electride, count as an atom's unless the density has a maximum there.", "The remaining notes are on the crystal's structure and ground state.", "A non-collinear magnetic order, of which none was calculated, may be lower.", "r²SCAN can give a metal moments that are too large, or that the real one lacks, and can choose the wrong order."], "caution": "The crystal's structure or ground state is in some doubt; see the notes after the results.", "structure": {"cell": {"a": 4.267, "b": 25.332, "c": 4.28}, "sites": [["Y", "2a", 0, 0, 0], ["Y", "4j", 0, 0.3154, 0.5], ["Mn", "4i", 0, 0.1268, 0], ["Ge", "2c", 0.5, 0, 0.5], ["Ge", "4i", 0, 0.2208, 0], ["Ge", "4i", 0, 0.4119, 0], ["Ge", "4j", 0, 0.0874, 0.5]], "relaxed_in": "r²SCAN", "starting_structure": "a calculated one from the Alexandria database"}, "values": {"mean_charges_e": {"Y": 1.68, "Mn": 0.09, "Ge": -0.75}, "charges_of_unlike_sites_e": {"Y1": 1.65, "Y2": 1.7, "Ge1": -0.57, "Ge2": -1.1, "Ge3": -0.61, "Ge4": -0.62}, "mean_basin_volumes_Å3": {"Y": 16.0, "Mn": 13.6, "Ge": 22.3}}, "ground_state": {"method": "r²SCAN", "program": "our DFT code", "energy_above_hull_meV_per_atom": 111, "magnetic_order": "antiferromagnetic"}, "notes_on_the_results": {"notes": ["The remaining notes are on the crystal's structure and ground state.", "In its magnetic order, a distortion strains the crystal by up to 0.5% and shifts atoms by up to 0.03 Å, which is averaged out in the structure that is given."]}, "run_times": {"this_property": ["Our DFT code, r²SCAN single point with Bader charges (24 atoms, 192 k-points, spin-polarised): 74 s on 16 vCPUs (AMD EPYC)."]}}